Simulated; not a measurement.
{"title": "Diffusion of In through TaSi₂, by Si vacancies", "series": ["Guests in TaSi₂, on the Si site", "In in silicides, on a non-metal's site"], "method": "Plane-wave PAW DFT in our DFT code, in a neutral periodic cell of the ideal crystal, of fixed size, at 0 K, with no zero-point energy or spin–orbit coupling. The learned potential PET-OMat-S 1.0 proposed starting structures, and gives none of the values. r²SCAN relaxed them with quicker settings: a 2×2×2 k-mesh, a smearing of 0.2 eV, coarser grids, larger cores for a host's late metals, and plane waves that fade out around 390 eV. r²SCAN's energies are single points at those structures, on a 5×5×5 mesh (interpolated from a coarser one) with that cutoff at 390 eV and a search for lower electronic and magnetic states, and are extrapolated from a smearing of 0.1 eV to none. PBEsol, RPBE and optB86b-vdW gave single points on the coarse mesh, with spin only where r²SCAN has moments and with those structures stretched to each one's own lattice, and take r²SCAN's correction for the mesh. Tantalum has 13 valence electrons.", "search": "The potential found 27 forms and tried 78 paths between them. r²SCAN then made 18 relaxations, screened the saddles that could matter by single points, and made 15 climbing-image elastic bands, from bent starts. No saddle's vibrations were calculated. The search allows one vacancy, within 5.5 Å of the guest, and at most one host atom on a wrong site, so it leaves out clusters of vacancies. This is diffusion through the perfect lattice, while in a real film grain boundaries are often much faster.", "definitions": "The migration barrier is the highest saddle of the lowest path found on which the guest can travel without end, over the defect's lowest form. The pair has to travel as a whole, so the vacancy must also get round the guest, or leave it and come back. A binding energy is positive where the two attract. The activation energies are the highest saddle over the lone guest on its site, with and without the cost of making the vacancy, and hold at low temperature while few guests are paired. But where a vacancy costs less than the binding energy, most guests on these sites are paired in equilibrium, so the one with equilibrium vacancies counts from the pair, and equals the migration barrier. Clusters aren't allowed for. A guest that prefers another sort of site has to pay that difference too. A removed host atom goes to a reservoir at either of two limits. Each is where the host meets that pure element (body-centred cubic Ta; diamond-cubic Si) or, if that comes first, where the other element's vacancies cost nothing. Each method has its own limits, which are named as in r²SCAN. These are outer bounds, which ignore antisites, the host's other compounds and any that the guest would form. A relaxation volume is by how much the defect would swell the crystal at a fixed shape (which the bulk modulus also assumes), and directions are on the conventional cell's three axes.", "known_errors": "Against measurements, the main method's activation energies with equilibrium vacancies, taken at a pure element's chemical potential or midway between the two and not at these records' narrower limits, were 51% off on average (2.25 eV, and at worst 101% too high, for Mo in MoSi₂) for 10 cases in TiC, ZrC, NbC, NiAl, MoSi₂, TiSi₂, CoSi₂ and TiN, and 9 were too high. That misses our mark for the values. The other functionals erred alike. The cell's size and the search's limits explain a part. The rest, which wasn't tested, is probably that real samples are off stoichiometry, and diffuse by clusters of defects or along boundaries. So diffusion in a real film may be many decades faster. The barrier wasn't checked apart from the other terms. In tests, a final mesh 1.6 times as dense moved 9 barriers by 0.01 eV on average (0.4% of their size, and 0.03 eV at most), and 21 vacancies' formation energies by 0.03 eV on average (1.4% of their size, and 0.13 eV at most). Cells of twice the size moved 14 barriers by 0.09 eV on average (3.0% of their size, and 0.39 eV at most), and 12 vacancies' formation energies by 0.07 eV on average (2.3% of their size, and 0.29 eV at most). VASP in our DFT code's place moved 7 barriers by 0.01 eV on average (0.3% of their size, and 0.02 eV at most), and 4 vacancies' formation energies by 0.01 eV on average (0.3% of their size, and 0.02 eV at most). The search can miss a lower path or form. Of 53 routes that a test searched again, twice as hard and with other potentials, 4 ended with a saddle or a resting form over 0.1 eV lower, and 2 with one that much higher, by up to 23% of the barrier. Binding energies are less sure in proportion. The denser mesh moved 7 of them by 0.03 eV on average (9% of their size, and 0.06 eV at most), and the larger cells moved 10 by 0.04 eV (10%, and 0.14 eV at most).", "host": {"name": "TaSi₂", "structure": "CrSi₂ type", "space_group": "P6_222 (180)", "r²SCAN lattice constants, Å": [4.777, 4.777, 6.556], "r²SCAN bulk modulus, GPa": 196, "supercell": "162 sites, at least 13.11 Å from their images", "formation energy, eV per atom": {"r²SCAN": -0.46, "PBEsol": -0.58, "RPBE": -0.44, "optB86b-vdW": -0.45}, "r²SCAN mean Bader charges, e": {"Ta": 0.94, "Si": -0.47}, "r²SCAN chemical potentials, in eV from the pure elements'": {"Ta-rich": {"Ta": 0.0, "Si": -0.69}, "Si-rich": {"Ta": -1.38, "Si": 0.0}}}, "values": {"migration barrier, eV": {"r²SCAN": 1.01, "PBEsol": 0.98, "RPBE": 0.92, "optB86b-vdW": 0.9}, "vacancy's formation energy, eV": {"against pure Si": {"r²SCAN": 1.99, "PBEsol": 2.31, "RPBE": 1.81, "optB86b-vdW": 1.97}, "Ta-rich": {"r²SCAN": 1.3, "PBEsol": 1.44, "RPBE": 1.15, "optB86b-vdW": 1.29}, "Si-rich": {"r²SCAN": 1.99, "PBEsol": 2.31, "RPBE": 1.81, "optB86b-vdW": 1.97}}, "activation energy with equilibrium vacancies, eV": {"Ta-rich": {"r²SCAN": 2.06, "PBEsol": 2.18, "RPBE": 1.82, "optB86b-vdW": 1.95}, "Si-rich": {"r²SCAN": 2.75, "PBEsol": 3.05, "RPBE": 2.48, "optB86b-vdW": 2.63}}, "binding energy of the lowest pair, eV": {"r²SCAN": 0.24, "PBEsol": 0.25, "RPBE": 0.25, "optB86b-vdW": 0.23}, "activation energy at a fixed concentration of vacancies, eV": {"r²SCAN": 0.77, "PBEsol": 0.74, "RPBE": 0.67, "optB86b-vdW": 0.67}, "r²SCAN binding energy of a pair 4.78 Å apart, partly with the quicker settings, eV": 0.0, "the path's highest hop that moves the guest": {"in which": "the guest moves 2.3 Å", "its top over the lowest pair, eV": {"r²SCAN": 0.73, "PBEsol": 0.72, "RPBE": 0.66, "optB86b-vdW": 0.63}}, "directions": "That barrier is for travel within the (0 0 1) plane or any equivalent. A vacancy that goes further than 5.5 Å from the guest wasn't tried, and might open more directions at that barrier.", "migration barrier in all three dimensions (an upper bound), eV": {"r²SCAN": 1.03, "PBEsol": 1.02, "RPBE": 1.0, "optB86b-vdW": 0.99}, "agreement": "r²SCAN, PBEsol, RPBE and optB86b-vdW put the migration barrier from 0.90 to 1.01 eV, a spread of 11% of r²SCAN's value."}, "rates": {"about": "Each is log₁₀ of a rate in s⁻¹, as ν exp(−E/kT) with that functional's energy. ν is 4.6 THz, the frequency in a sine-shaped well of the limiting hop's r²SCAN height, length and mass. That leaves out the entropy and the number of equivalent hops, which can add two or more decades, and an error of 0.1 eV is 0.75 decades at 400 °C.", "one pair's passages over the highest saddle": {"100 °C": {"r²SCAN": -1.0, "PBEsol": -0.6, "RPBE": 0.2, "optB86b-vdW": 0.5}, "400 °C": {"r²SCAN": 5.1, "PBEsol": 5.3, "RPBE": 5.8, "optB86b-vdW": 5.9}, "800 °C": {"r²SCAN": 7.9, "PBEsol": 8.0, "RPBE": 8.3, "optB86b-vdW": 8.4}}}, "the lowest form, in r²SCAN": {"form": "The guest is on a site of Si, 0.12 Å from its centre. Empty site: Si (2.5 Å from the guest).", "guest's nearest atoms' distances, Å": {"Si": [2.59, 2.59, 2.89, 2.89, 3.02, 3.03, 3.37], "Ta": [2.75, 2.75, 2.79, 2.79, 3.01]}, "guest's Bader charge, e": 0.06, "guest's Bader volume, Å³": 16.6, "guest's moment, μB": 0.0, "relaxation volume, Å³": 7.9, "atoms around the guest (x y z from it, Å)": "Si 0.07 -1.33 -2.22; Si -1.12 0.73 2.22; Ta 0.15 1.53 -2.27; Ta 1.40 -0.63 2.28; Ta -2.31 1.57 0.01; Ta 0.20 -2.78 -0.01; Si 2.61 -1.25 0.02; Si 0.22 2.88 -0.02; Ta 2.61 1.51 0.00; Si -1.07 -1.89 2.10; Si -2.18 0.02 -2.10; Si 2.58 0.07 -2.17; Si 1.34 2.20 2.17"}, "the highest saddle, in r²SCAN": {"on a hop in which": "an atom of Si moves 2.44 Å", "that atom's nearest atoms' distances, Å": {"Ta": [2.43, 2.45], "Si": [2.5, 2.52, 2.55, 2.56]}, "guest's nearest atoms' distances, Å": {"Si": [2.65, 2.66, 2.78, 2.8, 2.86, 3.18, 3.2, 3.25, 3.25], "Ta": [2.71, 2.71, 2.78, 2.83, 2.85]}, "guest's Bader charge, e": -0.01, "guest's Bader volume, Å³": 15.8, "guest's moment, μB": 0.0, "relaxation volume, Å³": 9.3, "atoms around the guest (x y z from it, Å)": "Si -0.07 -1.40 -2.25; Si -1.25 0.65 2.25; Ta 1.23 -0.73 2.30; Ta -0.02 1.44 -2.29; Ta -2.44 1.34 0.01; Si -2.41 -1.39 0.00; Si 2.46 -1.34 0.03; Ta -0.02 -2.83 -0.01; Ta 2.46 1.44 0.00; Si -0.04 2.86 -0.04; Si -1.20 -1.99 2.17; Si -2.34 -0.03 -2.19; Si 2.41 -0.01 -2.18; Si 1.17 2.13 2.16"}, "path": {"about": "Energies here are r²SCAN's with the quicker settings, over form A, which is the lowest with the final ones. These hops can be repeated without end, and each round advances the guest by 2.39 Å along [0 1 0] on average.", "forms": {"A": {"energy, eV": 0.0, "form": "The guest is on a site of Si, 0.12 Å from its centre. Empty site: Si (2.5 Å from the guest)."}, "B": {"energy, eV": 0.24, "form": "The guest is on a site of Si, 0.04 Å from its centre. Empty site: Si (4.8 Å from the guest)."}, "C": {"energy, eV": 0.27, "form": "The guest is on a site of Si, 0.05 Å from its centre. Empty site: Si (5.5 Å from the guest)."}, "D": {"energy, eV": 0.25, "form": "The guest is on a site of Si, 0.08 Å from its centre. Empty site: Si (4.8 Å from the guest)."}, "E": {"energy, eV": 0.15, "form": "The guest is on a site of Si, 0.27 Å from its centre. Empty site: Si (2.6 Å from the guest)."}}, "hops": [{"from": "A", "to": "B", "in which": "an atom of Si moves 2.48 Å", "top, eV": 0.52}, {"from": "B", "to": "C", "in which": "an atom of Si moves 2.57 Å", "top, eV": 0.81}, {"from": "C", "to": "D", "in which": "an atom of Si moves 2.44 Å", "top, eV": 0.97}, {"from": "D", "to": "E", "in which": "an atom of Si moves 2.51 Å", "top, eV": 0.63}, {"from": "E", "to": "E", "in which": "the guest moves 2.3 Å", "top, eV": 0.71}, {"from": "E", "to": "D", "in which": "an atom of Si moves 2.51 Å", "top, eV": 0.63}, {"from": "D", "to": "C", "in which": "an atom of Si moves 2.44 Å", "top, eV": 0.97}, {"from": "C", "to": "B", "in which": "an atom of Si moves 2.57 Å", "top, eV": 0.81}, {"from": "B", "to": "A", "in which": "an atom of Si moves 2.48 Å", "top, eV": 0.52}]}, "run_times": ["r²SCAN relaxation of the perfect supercell, in our DFT code (162 atoms): 145 s on 16 vCPUs (AMD EPYC).", "r²SCAN single points at the full cutoff, on the fine mesh with a search for lower electronic states, and on the coarse mesh, in our DFT code, 12 runs (161 to 162 atoms): 303 to 919 s each on 32 vCPUs (AMD EPYC, AMD EPYC 9755, Intel Xeon).", "single points in PBEsol, RPBE, optB86b-vdW, in our DFT code, 4 runs (161 to 162 atoms): 171 to 2,018 s each on 8 vCPUs (AMD EPYC).", "relaxations of a reference crystal or molecule in each functional, in our DFT code, 8 runs (1 to 9 atoms): 5 to 43 s each on 8 vCPUs (AMD EPYC).", "a search for forms and paths with the learned potential PET-OMat-S 1.0, which only proposes structures (161 atoms): 521 s on 8 vCPUs (Intel Xeon).", "a stretch of the search for the lowest path, which is many r²SCAN relaxations and elastic bands, in our DFT code, 3 runs (161 atoms): 976 to 2,969 s each on 16 vCPUs (AMD EPYC).", "a search for single sites' forms with the learned potential PET-OMat-S 1.0, which only proposes structures, 2 runs (161 to 162 atoms): 50 to 224 s each on 4 vCPUs (Intel Xeon).", "r²SCAN relaxations of one site, in our DFT code, 2 runs (161 to 162 atoms): 140 to 358 s each on 8 vCPUs (AMD EPYC, Intel Xeon)."]}